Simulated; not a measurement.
{"formula": "Zr6P2S", "space_group": "C2/m", "property": "orbital make-up of the electronic states", "method": {"name": "r²SCAN, with Löwdin's projections of the states", "program": "our DFT code", "known_error": "In our tests on 61 crystals, our DFT code and VASP agreed within 0.05 eV on a centre and 1 point on a share nine times in ten, but another choice of orbitals often changes a share by 10 to 60% of itself, and typically moves a centre by 0.1 eV, or by 0.3 for an early metal's d and 0.7 for a metal's p."}, "notes": ["Our DFT code projects the states on free atoms' orbitals, made orthogonal by Löwdin's method, and our own script averages over energy, so counts and shares are approximate.", "A shell's centre is the mean energy of the middle 80% of its filled states, over all its element's atoms, and its marks are the means around their 10% and 90% points. Its count includes its share of the bonds, so a formally empty shell has one too.", "Energies are from the Fermi level, and states are counted down to −17 eV. A shell may have gaps between its marks, so its centre is a mean and needn't be a level. Weight in a distant band can pull a mark far out, and the centre too.", "Densities of states are of both spins, and are converged to about 5%, except beside narrow peaks and in dips. Those at the Fermi level are averaged over about 0.1 eV, so beside a steep edge they take in its tail.", "The rest of the states lies in shells that aren't named, such as most elements' outer s, or in no orbital, as between the atoms. Most metals' empty p shells aren't projected on, so their neighbours' counts and shares take in part of that weight."], "structure": {"cell": {"a": 11.503, "b": 3.587, "c": 8.482, "beta": 91.32}, "sites": [["Zr", "4i", 0.0669, 0, 0.7226], ["Zr", "4i", 0.3503, 0, 0.94], ["Zr", "4i", 0.3543, 0, 0.5633], ["P", "4i", 0.26, 0, 0.2559], ["S", "2a", 0, 0, 0]], "relaxed_in": "r²SCAN", "starting_structure": "a calculated one from the Alexandria database"}, "values": {"filled_shells": {"Zr 4d": {"electrons_per_atom": 3.1, "centre_eV": -1.97, "lower_mark_eV": -6.4, "upper_mark_eV": -0.3}, "P 3p": {"electrons_per_atom": 3.7, "centre_eV": -4.04, "lower_mark_eV": -5.1, "upper_mark_eV": -2.4}, "S 3p": {"electrons_per_atom": 4.4, "centre_eV": -6.02, "lower_mark_eV": -6.7, "upper_mark_eV": -4.2}}, "states_at_the_fermi_level_per_eV_per_atom": 0.71, "mean_states_per_eV_per_atom_in_ranges_from_the_fermi_level": {"−1.5 to 0 eV": 0.84, "−0.3 to 0 eV": 0.79, "0 to 0.3 eV": 0.56, "0 to 1.5 eV": 0.61}, "shares_at_the_fermi_level_percent": {"Zr 4d": 87, "P 3p": 3, "S 3p": 1, "the rest": 9}, "states_at_the_fermi_level_per_eV_per_atom_of_its_element": {"Zr 4d": 0.93, "P 3p": 0.08, "S 3p": 0.064}}, "ground_state": {"method": "r²SCAN", "program": "our DFT code", "energy_above_hull_meV_per_atom": 51, "magnetic_order": "none"}, "notes_on_the_results": {"notes": ["Within 1.5 eV of the Fermi level the density of states, per eV and atom and averaged over about 0.1 eV, is highest (1.14) at −1.15 eV. It stays above half of that from −1.33 to +0.18 eV. Within 1.5 eV of the Fermi level it is lowest (0.30) at +0.35 eV."]}, "run_times": {"this_property": ["Our DFT code, r²SCAN single point with density of states (9 atoms, 500 k-points, 2,888-point k-mesh for the density of states): 48 s on 16 vCPUs (AMD EPYC)."]}}